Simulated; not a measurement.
{"formula": "NbW2MoB4", "space_group": "Amm2", "property": "orbital make-up of the electronic states", "method": {"name": "r²SCAN, with Löwdin's projections of the states", "program": "our DFT code", "known_error": "In our tests on 61 crystals, our DFT code and VASP agreed within 0.05 eV on a centre and 1 point on a share nine times in ten, but another choice of orbitals often changes a share by 10 to 60% of itself, and typically moves a centre by 0.1 eV, or by 0.3 for an early metal's d and 0.7 for a metal's p."}, "notes": ["Our DFT code projects the states on free atoms' orbitals, made orthogonal by Löwdin's method, and our own script averages over energy, so counts and shares are approximate.", "A shell's centre is the mean energy of the middle 80% of its filled states, over all its element's atoms, and its marks are the means around their 10% and 90% points. Its count includes its share of the bonds, so a formally empty shell has one too.", "Energies are from the Fermi level, and states are counted down to −17 eV. A shell may have gaps between its marks, so its centre is a mean and needn't be a level. Weight in a distant band can pull a mark far out, and the centre too.", "Densities of states are of both spins, and are converged to about 5%, except beside narrow peaks and in dips. Those at the Fermi level are averaged over about 0.1 eV, so beside a steep edge they take in its tail.", "The rest of the states lies in shells that aren't named, such as most elements' outer s, or in no orbital, as between the atoms. Most metals' empty p shells aren't projected on, so their neighbours' counts and shares take in part of that weight.", "These states are calculated without spin–orbit coupling, which would split W 5d."], "structure": {"cell": {"a": 6.202, "b": 3.19, "c": 8.546}, "sites": [["Nb", "2a", 0, 0, 0], ["W", "4c", 0.2538, 0, 0.2902], ["Mo", "2b", 0.5, 0, 0.001], ["B", "2a", 0, 0, 0.7072], ["B", "2b", 0.5, 0, 0.7069], ["B", "4c", 0.2518, 0, 0.5875]], "relaxed_in": "r²SCAN", "starting_structure": "a calculated one, made by putting other elements into a structure from the Materials Project or the Crystallography Open Database and relaxing it with the learned potential PET-OMat"}, "values": {"filled_shells": {"Nb 4d": {"electrons_per_atom": 4.2, "centre_eV": -3.9, "lower_mark_eV": -8.3, "upper_mark_eV": -1.0}, "W 5d": {"electrons_per_atom": 4.9, "centre_eV": -3.99, "lower_mark_eV": -8.0, "upper_mark_eV": -1.0}, "Mo 4d": {"electrons_per_atom": 5.2, "centre_eV": -3.81, "lower_mark_eV": -7.8, "upper_mark_eV": -0.7}, "B 2p": {"electrons_per_atom": 2.5, "centre_eV": -5.58, "lower_mark_eV": -9.8, "upper_mark_eV": -2.9}}, "states_at_the_fermi_level_per_eV_per_atom": 0.34, "mean_states_per_eV_per_atom_in_ranges_from_the_fermi_level": {"−1.5 to 0 eV": 0.28, "−0.3 to 0 eV": 0.34, "0 to 0.3 eV": 0.37, "0 to 1.5 eV": 0.42}, "shares_at_the_fermi_level_percent": {"W 5d": 41, "Mo 4d": 29, "Nb 4d": 16, "B 2p": 11, "the rest": 3}, "states_at_the_fermi_level_per_eV_per_atom_of_its_element": {"Nb 4d": 0.44, "W 5d": 0.55, "Mo 4d": 0.79, "B 2p": 0.074}}, "ground_state": {"method": "r²SCAN", "program": "our DFT code", "energy_above_hull_meV_per_atom": 6, "magnetic_order": "none"}, "notes_on_the_results": {"notes": ["Within 1.5 eV of the Fermi level the density of states, per eV and atom and averaged over about 0.1 eV, is highest (0.54) at +1.45 eV. Within 1.5 eV of the Fermi level it is lowest (0.13) at −1.45 eV."]}, "run_times": {"this_property": ["Our DFT code, r²SCAN single point with density of states (8 atoms, 864 k-points, 5,324-point k-mesh for the density of states): 37 s on 16 vCPUs (AMD EPYC)."]}}